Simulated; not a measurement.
{"formula": "Y2Cu2P3", "space_group": "C2/m", "property": "relaxed structure and formation energy", "method": {"name": "r²SCAN", "program": "dft", "known_error": "On compounds other than oxides and halides in our tests, it missed measured formation enthalpies by 0.06 eV per atom and volumes by 1.6% on average. Its competing phases and elements may have used any of our builds. Put on one zero, their energies agreed within 0.13 meV per atom in nine of ten, but about one magnetic run in fifty ended in another state."}, "notes": ["A learned potential took the relaxation's first steps, and DFT finished it. No distortion of lower symmetry was looked for, except any that an order of spins or orbitals brings, so the crystal may be unstable against one.", "The hull is built from a list of measured and predicted phases of these elements, in the same method. Most of those were relaxed by a learned potential and then loosely by DFT, which in a few left the potential's cell as it was.", "In our tests the cohesive energies of 22 transition metals missed by 0.4 eV per atom on average, and a compound carries its elements' errors in proportion.", "A label such as Y1 counts that element's sites, in the structure's order.", "The formation energy is relative to hcp Y (ferromagnetic in r²SCAN, unlike the real metal; the moments lower that metal by about 40 meV per Y atom), fcc Cu and black P (measured enthalpies usually start from red P or else from white P, which lies higher).", "Our list of phases has no other structure of this formula, so none was compared."], "caution": "Some of these results are doubtful; see the notes after them.", "structure": {"cell": {"a": 14.499, "b": 3.943, "c": 10.877, "beta": 126.15}, "sites": [["Y", "4i", 0.1071, 0, 0.4422], ["Y", "4i", 0.2375, 0, 0.8422], ["Cu", "4i", 0.0858, 0, 0.1511], ["Cu", "4i", 0.4529, 0, 0.1816], ["P", "4i", 0.1133, 0, 0.9619], ["P", "4i", 0.3414, 0, 0.6927], ["P", "4i", 0.4242, 0, 0.3767]], "relaxed_in": "r²SCAN", "before_relaxation": {"source": "a calculated one from the Alexandria database", "space_group": "C2/m", "cell": {"a": 14.519, "b": 3.955, "c": 10.922, "beta": 126.21}, "sites": [["Y", "4i", 0.106, 0, 0.4419], ["Y", "4i", 0.2365, 0, 0.8413], ["Cu", "4i", 0.0873, 0, 0.1527], ["Cu", "4i", 0.4522, 0, 0.1816], ["P", "4i", 0.1137, 0, 0.9624], ["P", "4i", 0.3406, 0, 0.6916], ["P", "4i", 0.4232, 0, 0.3774]]}}, "values": {"formation_energy_eV_per_atom": -1.098, "energy_above_hull_meV_per_atom": 35, "cohesive_energy_eV_per_atom": 4.84, "band_gap_eV": 0.0, "states_at_fermi_level_per_eV_per_atom": 0.05, "unenhanced_sommerfeld_coefficient_mJ_per_K2_per_mol_of_atoms": 0.11, "density_g_per_cm3": 5.26, "volume_Å3_per_atom": 17.93, "magnetic_order": "none", "dimensions_of_bonding": 3, "is_polar": false, "nearest_neighbours_Å": {"P–P": 2.25, "Cu–P": 2.32, "Y–P": 2.77}, "neighbours": {"Y1": "7 P at 2.81 to 3.03 Å, 3 Cu (1 at 2.99 and 2 at 3.07 Å) and 1 Y at 3.58 Å [1 more P at 3.60 Å]", "Y2": "6 P at 2.77 to 2.91 Å, 5 Cu (1 at 3.13, 2 at 3.20 and 2 at 3.28 Å) and 1 Y at 3.58 Å [YP₆ octahedron, angles 85 to 94°]", "Cu1": "4 P (1 at 2.32, 1 at 2.38 and 2 at 2.40 Å), 3 Cu (1 at 2.71 and 2 at 2.91 Å) and 3 Y (1 at 2.99 and 2 at 3.20 Å) [CuP₄ tetrahedron, angles 105 to 113°]", "Cu2": "4 P (2 at 2.34, 1 at 2.39 and 1 at 2.44 Å), 2 Cu at 2.91 Å and 5 Y (2 at 3.07, 1 at 3.13 and 2 at 3.28 Å) [CuP₄ tetrahedron, angles 105 to 115°]", "P1": "4 Cu (1 at 2.32, 2 at 2.34 and 1 at 2.38 Å) and 3 Y (2 at 2.77 and 1 at 2.78 Å)", "P2": "3 Cu (2 at 2.40 and 1 at 2.44 Å) and 4 Y (1 at 2.79, 2 at 2.81 and 1 at 2.84 Å)", "P3": "1 P at 2.25 Å, 1 Cu at 2.39 Å (P–P–Cu 120°) and 6 Y (2 at 2.91, 2 at 3.00 and 2 at 3.03 Å)"}, "lowest_mixture_of_other_formulas": [{"formula": "YCu2P2", "space_group": "P-3m1", "share_of_atoms": 0.714, "formation_energy_eV_per_atom": -0.837, "structure_is_from": "Alexandria"}, {"formula": "YP", "space_group": "Fm-3m", "share_of_atoms": 0.286, "formation_energy_eV_per_atom": -1.872, "structure_is_from": "the Materials Project"}], "energy_above_that_mixture_meV_per_atom": 35}, "notes_on_the_results": {"notes": ["The states at the Fermi level are averaged over about 0.1 eV. Its bands overlap so little that this average may be what gives it most of them, so they and the Sommerfeld coefficient are only rough.", "Through its 7 P, Y1 shares faces with 4 Y, edges with 5 Y and 3 Cu, and corners with 6 Y and 7 Cu. Through its 6 P, Y2 shares a face with 1 Y, edges with 5 Y and 5 Cu, and corners with 6 Y (Y–P–Y 128 to 143°) and 7 Cu. Through its 4 P, Cu1 shares edges with 3 Y and 3 Cu, and corners with 8 Y and 4 Cu (Cu–P–Cu 110 to 112°). Through its 4 P, Cu2 shares edges with 5 Y and 2 Cu, and corners with 6 Y and 4 Cu (Cu–P–Cu 112 to 115°).", "No lower state came from starting with parallel spins.", "It has no gap, as the valence and conduction bands overlap, by at least 0.12 eV.", "Its bands, in r²SCAN, touch or overlap only slightly, and that functional can close a real gap."]}, "run_times": {"relaxation_and_ground_state": ["The learned potential PET-MAD, first guess at the structure, which DFT may not use (14 atoms): 18 s on 4 vCPUs (AMD EPYC).", "r²SCAN single point, 2 runs (14 atoms): 13 s (40 k-points, spin-polarised) and 14 s (135 k-points, light settings) on 4 vCPUs (AMD EPYC).", "r²SCAN single point, 3 runs (14 atoms): from 9 s (135 k-points, spin-polarised, light settings) to 12 s (400 k-points) on 16 vCPUs (AMD EPYC), summing to 30 s.", "r²SCAN relaxation (14 atoms, 180 k-points, 7 steps): 18 s on 16 vCPUs (AMD EPYC).", "r²SCAN single point with band energies, 3 runs (14 atoms, 180 k-points): from 10 s (bands at 45 k-points) to 26 s (bands at 270 k-points) on 16 vCPUs (AMD EPYC), summing to 46 s.", "Together these used 28 vCPU-minutes."]}}